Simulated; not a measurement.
{"formula": "Pd2PoO4", "space_group": "I4_1/a", "property": "relaxed structure and formation energy", "method": {"name": "r²SCAN", "program": "our DFT code", "known_error": "On oxides and halides in our tests, it missed measured formation enthalpies by 0.07 eV per atom and volumes by 1% on average."}, "notes": ["A learned potential took the relaxation's first steps, and DFT finished it. No distortion of lower symmetry was looked for, except any that an order of spins or orbitals brings, so the crystal may be unstable against one.", "The values with spin–orbit coupling rest on a further run, with no atom moved. All the others leave it out. In our tests on six compounds, our DFT code and VASP differed by 0.01 eV per atom on average in the coupling's effect on the formation energy.", "The hull is built from a list of measured and predicted phases of these elements, in the same method. Most of those were relaxed by a learned potential and then loosely by DFT, which in a few left the potential's cell as it was.", "In our tests the cohesive energies of 22 transition metals missed by 0.4 eV per atom on average, and a compound carries its elements' errors in proportion.", "Without spin–orbit coupling, which lowers free atoms of Tl, Pb, Bi and Po, the cohesive energy is too high.", "The density takes Po's mass number as 209.", "Nearly all the compounds of Po from which the hull is built are copies of like elements' compounds, so a missing competing phase is likelier than usual.", "Polonium has no stable isotope, so this crystal is radioactive.", "Its two gaps alone don't show whether spin–orbit coupling has inverted the bands.", "Without spin–orbit coupling, the gap in r²SCAN of a compound of Pb, Bi or Po can be far wider than the real one, as it is in PbTe and Bi₂Te₃."], "caution": "Some of these results are doubtful; see the notes after them.", "structure": {"origin_choice": 2, "cell": {"a": 5.878, "c": 9.888}, "sites": [["Pd", "8c", 0, 0, 0], ["Po", "4b", 0, 0.25, 0.625], ["O", "16f", 0.1594, 0.0617, 0.8203]], "relaxed_in": "r²SCAN", "before_relaxation": {"source": "a guess, made by putting other elements into another crystal's structure, with its cell estimated from like compounds, by learned potentials and a fit to DFT's volumes", "space_group": "I4_1/a", "origin_choice": 2, "cell": {"a": 5.897, "c": 9.932}, "sites": [["Pd", "8c", 0, 0, 0], ["Po", "4b", 0, 0.25, 0.625], ["O", "16f", 0.158, 0.0595, 0.8204]]}}, "values": {"formation_energy_eV_per_atom": -0.782, "energy_above_hull_meV_per_atom": 20, "cohesive_energy_eV_per_atom": 3.89, "band_gap_eV": 0.28, "gap_is_direct": false, "least_direct_gap_eV": 0.34, "density_g_per_cm3": 9.44, "volume_Å3_per_atom": 12.2, "magnetic_order": "none", "formation_energy_with_spin_orbit_eV_per_atom": -0.696, "band_gap_with_spin_orbit_eV": 0.24, "least_direct_gap_with_spin_orbit_eV": 0.26, "dimensions_of_bonding": 3, "is_polar": false, "nearest_neighbours_Å": {"Pd–O": 2.03, "Po–O": 2.35}, "neighbours": {"Pd": "4 O (2 at 2.03 and 2 at 2.04 Å) and 2 Pd at 2.94 Å [PdO₄ square, angles 81 to 99°]", "Po": "8 O (4 at 2.35 and 4 at 2.42 Å) [distorted PoO₈ triangular dodecahedron]", "O": "2 Pd at 2.03 and 2.04 Å (105° apart) and 2 Po at 2.35 and 2.42 Å"}, "shortest_distances_of_other_pairs_Å": {"Pd–Po": 3.51, "Po–Po": 3.84}, "lowest_mixture_of_other_formulas": [{"formula": "PdO", "space_group": "P4_2/mmc", "share_of_atoms": 0.571, "formation_energy_eV_per_atom": -0.586, "structure_is_from": "the Materials Project"}, {"formula": "PoO2", "space_group": "Pbca", "share_of_atoms": 0.429, "formation_energy_eV_per_atom": -1.09, "structure_is_by_analogy": true}], "energy_above_that_mixture_meV_per_atom": 20}, "notes_on_the_results": {"notes": ["With a gap as narrow as this crystal's, r²SCAN can put the wrong valley lowest, as it does in Ge.", "Through its 4 O, Pd shares edges with 2 Po, and corners with 4 Pd (Pd–O–Pd 105°) and 4 Po. Through its 8 O, Po shares edges with 4 Pd and 4 Po, and corners with 8 Pd.", "The formation energy is relative to fcc Pd (ferromagnetic in r²SCAN, unlike the real metal; the moments lower that metal by about 10 meV per Pd atom), simple cubic Po and O₂ molecules.", "The PoO₂ in the mixture lies 73 meV per atom below a measured form, which is in space group Fm-3m (COD 1534201).", "Another structure of this formula, one built by analogy with a form of PbPt₂O₄, in space group P-1, lies 44 meV per atom above the crystal.", "The relaxed crystal is itself among the listed phases, one built by analogy with a form of PbPd₂O₄.", "No moments survive from a start with parallel spins.", "The band gap is indirect, from a point near k = (0.58, 0.02, 0.05) to Γ. The least direct gap lies at Γ. Here k is in the reciprocal axes of the conventional cell."]}, "run_times": {"relaxation_and_ground_state": ["The learned potential PET-MAD, first guess at the structure, which DFT may not use (14 atoms): 9 s on 4 vCPUs (Intel Xeon).", "Our DFT code, r²SCAN single point, 6 runs (14 atoms): from 7 s (75 k-points, light settings) to 45 s (4×4×4 k-mesh, spin-polarised) on 4 vCPUs, summing to 1.7 min.", "Our DFT code, r²SCAN relaxation (14 atoms, 5×5×5 k-mesh, 9 steps): 43 s on 16 vCPUs (Intel Xeon).", "Our DFT code, r²SCAN single point with band energies (14 atoms, 128 k-points, bands at 129 k-points): 9 s on 16 vCPUs (AMD EPYC).", "Our DFT code, r²SCAN single point with band energies (14 atoms, 128 k-points, bands at 19 k-points): 20 s on 4 vCPUs (Intel Xeon).", "Our DFT code, r²SCAN+SOC single point with band energies, 2 runs (14 atoms, 75 k-points): 43 s (bands at 10 k-points) and 9.2 min (with a search for the band edges over many further k-points) on 16 vCPUs (Intel Xeon).", "Together these used 3.0 vCPU-hours."]}}